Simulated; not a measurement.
{"formula": "BaAg2", "space_group": "P6/mmm", "property": "electric field gradients and quadrupole couplings", "method": {"name": "r²SCAN", "program": "dft", "known_error": "In our tests on 74 crystals, 83 quadrupole couplings of various elements lay typically 10% from the measured ones, and within 25% four times in five, though small ones can be far off."}, "notes": ["The gradients are for atoms at rest. Vzz is the tensor's principal value of largest size. A coupling is the size of eQVzz/h, for the isotope's tabulated quadrupole moment Q (Stone, IAEA, INDC(NDS)-0833, 2021)."], "caution": "Some of these results are doubtful; see the notes after them.", "structure": {"cell": {"a": 4.859, "c": 4.364}, "sites": [["Ba", "1a", 0, 0, 0], ["Ag", "2d", "1/3", "2/3", 0.5]], "relaxed_in": "r²SCAN", "starting_structure": "a measured one from the Crystallography Open Database"}, "values": {"sites": {"Ba": {"Vzz_1e21_V_per_m2": -0.32, "asymmetry": 0.0, "Vzz_axis": "along c", "isotope": "137Ba", "quadrupole_coupling_size_MHz": 1.83, "highest_NQR_line_MHz": 0.913}, "Ag": {"Vzz_1e21_V_per_m2": 8.61, "asymmetry": 0.0}}}, "ground_state": {"method": "r²SCAN", "program": "dft", "energy_above_hull_meV_per_atom": 0, "magnetic_order": "none"}, "notes_on_the_results": {"notes": ["At Ba, a coarser mesh of k-points changes the gradient by 18%.", "At Ag, a coarser mesh of k-points may change the gradient by up to a quarter, or by 0.04 × 10²¹ V/m² where it is small.", "The remaining notes are on the crystal's structure and ground state.", "The crystal's relaxation moved far from the starting structure.", "Its volume ends 6% larger than in the measured structure from which it began, which is beyond the usual error.", "The crystal's relaxation began in space group Imma with 6 atoms in the primitive cell, and ended within 0.03 Å of the higher symmetry of space group P6/mmm."]}, "run_times": {"this_property": ["r²SCAN single point with electric field gradients (3 atoms, 13,754 k-points): 6 s on 16 vCPUs (AMD EPYC).", "r²SCAN single point with electric field gradients (3 atoms, 5,491 k-points): 7 s on 4 vCPUs (AMD EPYC).", "Together these used 2.1 vCPU-minutes."]}}